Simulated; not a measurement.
{"formula": "PbO2", "space_group": "C2/m", "property": "lattice thermal conductivity", "of": {"temperature_K": 600}, "method": {"name": "the phonons' Boltzmann equation with three-phonon, four-phonon and isotope scattering but none by electrons, and wave-like tunnelling between branches, on forces from r²SCAN", "program": "The DFT code, phono3py 4.13 and FourPhonon 1.3, with our own scripts for the force constants", "known_error": "In our test of r²SCAN near 300 K on 7 crystals with such strongly damped phonons, it was typically a factor of 1.4 from the measured value, and mostly too low. None of those was a metal or a magnet, or held hydrogen."}, "notes": ["The conductivity is a mean over directions, for the perfect lattice as it is at 0 K, whether or not that survives to this temperature.", "The force constants were fitted to the forces in 158 randomly displaced supercells, without the long-range forces of Born charges, which need a gap.", "In r²SCAN the crystal has no gap, or one of under 0.1 eV. Heat that electrons carry, which is most of a good metal's, is left out, and so is their scattering of phonons. In our test, InAs, InSb and black phosphorus, whose calculated gaps are under 0.1 eV, came within 13% of their measured conductivities. Cu, TiC and θ-TaN came within 15% of the lattice's part in published calculations that have that scattering, but W was 4 times as high. Al was about 2 to 3.5 times as high as published even without it. TiN, HfN, TaC and NbC, which were checked for their high values, were 4 to 9 times as high as published lattice parts.", "The strongest bonds set the cubic forces' share, which says little of a loosely held atom.", "The carriers' medians are weighted by the heat that each mode carries, and that of the free path needn't be the product of the other two. These medians follow whichever modes still carry the heat, so more scattering can raise them.", "The carriers' speed along a direction is only its part that way, and the figures that name no direction are of the mean.", "Branches are counted from the lowest at each wavevector.", "The phonons' mesh has 1,122 wavevectors, and a listed mode's share of the heat is that of all its equivalent wavevectors together. The modes nearest Γ also stand for the longer waves that the mesh misses, so their shares, and those of the lowest frequencies, depend on the mesh. The four-phonon rates are sampled at random, so the lifetime and share of a mode that is scattered mostly that way can be far off.", "Tunnelling between branches is in the conductivity, and is left out of the shares of the heat and of the medians.", "An element's sites are numbered in the order in which the structure lists them.", "The heat capacity and the diffusivity too are the vibrations' alone.", "The supercells' electrons are smeared by 0.2 eV, which weakens any anomaly that comes from the Fermi surface.", "Wavevectors q are in the reciprocal axes of the conventional cell.", "The vibrations are calculated without spin–orbit coupling, which can shift them with such heavy atoms."], "caution": "Some of these results are doubtful; see the notes after them.", "values": {"conductivity_W_per_m_K": 4.0, "conductivity_by_axis_W_per_m_K": {"a": 3.2, "b": 6.3, "c": 2.8}, "principal_conductivities_W_per_m_K": [2.2, 3.6, 6.3], "isotopically_pure_conductivity_W_per_m_K": 4.0, "conductivity_in_100_nm_grains_W_per_m_K": 3.2, "conductivity_by_axis_within_one_100_nm_grain_W_per_m_K": {"a": 2.4, "b": 5.1, "c": 2.0}, "frequency_below_which_heat_is_carried_in_100_nm_grains_cm-1": {"50%": 64, "90%": 204}, "percent_of_heat_by_the_lowest_three_branches_in_100_nm_grains": 56, "lattice_thermal_diffusivity_mm2_per_s": 1.5, "isochoric_heat_capacity_MJ_per_m3_K": 2.67, "heat_carriers": {"median_free_path_nm": 18, "median_speed_km_per_s": 2.1, "median_lifetime_ps": 7.7, "percent_of_heat_capacity_that_carries_half_the_heat": 1.8}, "heat_carriers_along_the_best_direction": {"median_speed_km_per_s": 2.0, "median_lifetime_ps": 6.1, "percent_of_heat_capacity_that_carries_half_the_heat": 1.5}, "heat_carriers_along_the_worst_direction": {"median_speed_km_per_s": 1.2, "median_lifetime_ps": 8.6, "percent_of_heat_capacity_that_carries_half_the_heat": 0.94}, "frequency_below_which_heat_is_carried_cm-1": {"50%": 50, "90%": 170}, "percent_of_heat_by_frequency_cm-1": {"0 to 50": 50, "50 to 100": 26, "100 to 150": 11, "150 to 200": 5, "200 to 250": 2, "250 to 300": 0, "300 to 350": 1, "350 to 400": 1, "over 400": 4}, "percent_of_heat_by_branch": {"1": 16, "2": 26, "3": 23, "4": 8, "5": 4, "6": 3, "7 to 27": 18}, "modes_that_carry_the_most_heat": [{"branch": 3, "at": "q = (0, 1/17, 1/11)", "equivalent_wavevectors": 4, "frequency_cm-1": 35, "speed_km_per_s": 4.6, "lifetime_ps": 21, "percent_of_heat": 2.0}, {"branch": 3, "at": "q = (0, 0, 1/11)", "equivalent_wavevectors": 2, "frequency_cm-1": 18, "speed_km_per_s": 3.7, "lifetime_ps": 56, "percent_of_heat": 2.0}, {"branch": 3, "at": "q = (0, 1/17, 0)", "equivalent_wavevectors": 2, "frequency_cm-1": 30, "speed_km_per_s": 5.1, "lifetime_ps": 30, "percent_of_heat": 1.9}, {"branch": 2, "at": "q = (0, 0, 1/11)", "equivalent_wavevectors": 2, "frequency_cm-1": 13, "speed_km_per_s": 2.1, "lifetime_ps": 160, "percent_of_heat": 1.8}, {"branch": 2, "at": "q = (1/3, 0, 0)", "equivalent_wavevectors": 2, "frequency_cm-1": 16, "speed_km_per_s": 2.2, "lifetime_ps": 99, "percent_of_heat": 1.6}, {"branch": 2, "at": "q = (0, 1/17, 0)", "equivalent_wavevectors": 2, "frequency_cm-1": 12, "speed_km_per_s": 2.2, "lifetime_ps": 110, "percent_of_heat": 1.3}, {"branch": 2, "at": "q = (0, 1/17, 1/11)", "equivalent_wavevectors": 4, "frequency_cm-1": 17, "speed_km_per_s": 2.3, "lifetime_ps": 54, "percent_of_heat": 1.3}, {"branch": 3, "at": "q = (1/3, 1/17, 0)", "equivalent_wavevectors": 4, "frequency_cm-1": 41, "speed_km_per_s": 4.5, "lifetime_ps": 12, "percent_of_heat": 1.3}], "heat_capacity_weighted_anharmonic_linewidth_percent_of_frequency": 4.0, "cubic_forces_at_classical_thermal_displacements_percent_of_harmonic": 24, "four_phonon_percent_of_heat_carrying_phonons_scattering": 15, "tunnelling_percent_of_conductivity": 9}, "structure": {"cell": {"a": 15.581, "b": 3.396, "c": 5.018, "beta": 95.19}, "sites": [["Pb", "2a", 0, 0, 0], ["Pb", "4i", 0.3413, 0, 0.4544], ["O", "4i", 0.0903, 0, 0.351], ["O", "4i", 0.2335, 0, 0.7183], ["O", "4i", 0.4302, 0, 0.149]], "relaxed_in": "r²SCAN", "starting_structure": "a calculated one from the Open Quantum Materials Database"}, "ground_state": {"method": "r²SCAN", "program": "dft", "energy_above_hull_meV_per_atom": 45, "magnetic_order": "none"}, "notes_on_the_results": {"notes": ["The direction of the lowest principal value lies 33° from the normal to a and b.", "The conductivity would be 19% higher without four-phonon scattering, and 1% lower in the relaxation-time approximation.", "Our own correction for the longest sound waves, which phono3py's mesh samples poorly, gives 9% of the conductivity.", "The grains' walls are taken to scatter every phonon. The conductivity in grains includes 0.35 W/(m K) of tunnelling, which was calculated again with the walls' scattering added to the modes' widths. The values by axis within one grain include tunnelling.", "Tunnelling isn't calculated again for the mean values without four-phonon scattering and with one isotope of each element, but is held at 0.35 W/(m K).", "By the fitted force constants, the lowest optical mode at Γ is 76 cm⁻¹, moving the atoms mostly along b, with 92% of its kinetic energy on Pb (62% on Pb1 and 31% on Pb2); and the lowest mode of the waves that double the cell, at the zone-boundary point q = (1, 0, 0), is 20 cm⁻¹, moving the atoms mostly along c, with 85% of its kinetic energy on Pb (54% on Pb2 and 32% on Pb1) and 15% on O. Under 40 cm⁻¹ the fit can be off by tens of cm⁻¹, and can hide a weak instability. A mode can be low because its atoms are heavy, so these shares needn't show which atom is held most loosely.", "At 600 K its phonons are strongly damped. Heat then also shifts their frequencies, which is left out, and can change the value by a third or more.", "A separate calculation of its harmonic spectrum, by frozen waves, found no imaginary mode at its own wavevectors.", "The remaining notes are on the crystal's structure and ground state.", "The crystal's relaxation moved far from the starting structure.", "The crystal lies 45 meV per atom above another structure of this formula, a measured one (COD 9014175) in space group P4_2/mnm.", "In r²SCAN, a gap as narrow as this crystal's is often half the real one, or less."]}, "run_times": {"this_property": ["Drawing of randomly displaced supercells: 1 s on 4 vCPUs (Intel Xeon).", "r²SCAN single point, 162 runs: from 5 s (27 atoms, 36 k-points) to 68 s (45 atoms, 4×4×4 k-mesh) on 16 vCPUs, summing to 60 min.", "phono3py and FourPhonon, phonon Boltzmann transport with three-phonon scattering and randomly sampled four-phonon processes, after a fit of force constants to given forces (9 atoms, 1,122 three-phonon q-points): 4.9 min on 16 vCPUs (AMD EPYC).", "Together these used 17 vCPU-hours."]}}